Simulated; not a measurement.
{"formula": "Y10NiAl3", "space_group": "P6_3/mmc", "property": "magnetic ground state among collinear orders", "method": {"name": "r²SCAN", "program": "dft", "known_error": "On metals with no moment on V to Ni or in an f shell in our tests, it told rightly whether a magnet has a net moment or is an antiferromagnet in 4 of 7, gave moments to 7 of 18 that have no magnetic order, and made weak magnets' moments several times too large. Its competing phases and elements may have used one too. Put on one zero, their energies agreed within 0.13 meV per atom in nine of ten, but about one magnetic run in fifty ended in another state."}, "notes": ["The moments are spins alone, and a site's is that within a sphere whose radius is about 0.4 of its atom's shortest bond.", "A label such as Y1 counts that element's sites, in the structure's order.", "The polarisation is averaged over about 0.1 eV."], "caution": "Some of these results are doubtful; see the notes after them.", "structure": {"cell": {"a": 9.696, "c": 9.453}, "sites": [["Y", "2a", 0, 0, 0], ["Y", "6h", 0.5438, 0.0876, 0.25], ["Y", "12k", 0.2076, 0.4152, 0.0641], ["Ni", "2c", "1/3", "2/3", 0.25], ["Al", "6h", 0.883, 0.766, 0.25]], "relaxed_in": "r²SCAN", "starting_structure": "a calculated one from the Materials Cloud three-dimensional crystals database, as copied in the data set Massive Atomic Diversity"}, "values": {"magnetic_order": "ferromagnetic", "kind_of_order_is_decided_in_this_method": false, "net_moment_μB_per_formula_unit": 2.33, "magnetisation_T": 0.071, "site_moments_μB": {"Y1": 0.16, "Y2": 0.15, "Y3": 0.05, "Ni": -0.03, "Al": 0.03}, "spin_polarisation_at_fermi_level_percent": 10, "list_of_orders": [{"order": "parallel spins", "energy_meV_per_magnetic_atom": 0}, {"order": "another order", "energy_meV_per_magnetic_atom": 1.6}, {"order": "no moments", "energy_meV_per_magnetic_atom": 15.7}]}, "ground_state": {"method": "r²SCAN", "program": "dft", "energy_above_hull_meV_per_atom": 4}, "notes_on_the_results": {"notes": ["By their coarse meshes of k-points, the list's energies can be several meV off.", "The magnetic order is undecided, since the lowest states are too close to rank with confidence. One of them has opposed spins and no net moment, and the values are for another. DFT often gives a metal weak moments that the real one lacks, so this one's may not be real.", "This is the lowest state found from 23 collinear starts. The list's distances and energies, per magnetic atom, are from rougher runs with fewer k-points, on the structure relaxed from parallel spins. With the two compared states relaxed and with the full k-points, the best other state lies 1.0 meV per magnetic atom higher. Most of the moment lies outside the spheres of the atoms that count as magnetic, so these energies aren't couplings between those atoms' spins. The atoms that count as magnetic here are 2/5 of the Y."]}}